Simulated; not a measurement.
{"formula": "Co4Rh5", "space_group": "I4/mmm", "property": "plasma frequency and Fermi velocity", "method": {"name": "r²SCAN", "program": "The DFT code and BoltzTraP2 26.3.1", "known_error": "In our tests on 28 metals, its plasma frequencies missed the measured ones by 13% in the median and were mostly too high, most of all in the magnets Fe and FeSn, at 1.7 and 2.6 times the measured."}, "notes": ["BoltzTraP2 interpolated the bands from 7650 irreducible k-points. The sums over the Fermi surface are at 300 K, without spin–orbit coupling. The plasma frequency is Drude's, unscreened. All electrons are taken to have one mean free path λ, which isn't calculated. Correlations that make electrons heavier are left out.", "These are the figures of the magnetic order that is given, and can change much with that order.", "The remaining notes are on the crystal's structure and ground state.", "r²SCAN puts the magnetic metals Cr, Fe and Co too low in energy beside many of their compounds, so one that has been made can seem unstable, most of all where that element is among its competing phases.", "r²SCAN can give a metal moments that are too large, or that the real one lacks, and can choose the wrong order."], "caution": "The crystal's structure or ground state is in some doubt; see the notes after the results.", "values": {"plasma_frequency_eV": 5.69, "rms_fermi_velocity_1e5_m_per_s": 4.43, "resistivity_times_mean_free_path_1e-16_ohm_m2": 7.74, "lowest_plasma_frequency_eV": 5.42, "highest_plasma_frequency_eV": 6.19, "resistivity_times_mean_free_path_along_best_axis_1e-16_ohm_m2": 6.33, "resistivity_times_mean_free_path_along_worst_axis_1e-16_ohm_m2": 8.7, "spin_polarisation_of_current_percent": 19}, "structure": {"cell": {"a": 7.869, "c": 3.723}, "sites": [["Co", "8i", 0.3408, 0, 0], ["Rh", "2a", 0, 0, 0], ["Rh", "8h", 0.3303, 0.3303, 0]], "relaxed_in": "r²SCAN", "starting_structure": "a calculated one from the Alexandria database"}, "ground_state": {"method": "r²SCAN", "program": "dft", "energy_above_hull_meV_per_atom": 70, "magnetic_order": "ferromagnetic"}, "notes_on_the_results": {"notes": ["The plasma frequency is 5.42 eV in the ab plane and 6.19 along c, with a root mean square of 5.69.", "The resistivity times λ is 8.70 × 10⁻¹⁶ Ω m² in the ab plane and 6.33 along c, with a harmonic mean of 7.74.", "The mean plasma frequency is 4.38 eV for the majority spin and 3.63 eV for the minority spin, which add in squares. In these sums the two spins have 0.20 and 0.61 states per eV and atom, with root-mean-square velocities of 6.81 and 3.26 × 10⁵ m/s. With one relaxation time, the current's spin polarisation is 19%, in favour of the majority spin.", "The remaining notes are on the crystal's structure and ground state.", "The ground state leaves out spin–orbit coupling, which is strong on Rh, and can change or remove the moments, and with them the order and any gap."]}, "run_times": {"this_property": ["r²SCAN single point with band energies, 38 runs (9 atoms, 1,029 k-points, spin-polarised): from 15 s (bands at 403 k-points) to 66 s (bands at 402 k-points) on 16 vCPUs, summing to 19 min.", "BoltzTraP2, band interpolation and Boltzmann transport, 5 runs (9 atoms, 22 bands): from 25 s (78 irreducible k-points) to 80 s (2,730 irreducible k-points) on 4 vCPUs (Intel Xeon), summing to 3.4 min.", "BoltzTraP2, band interpolation and Boltzmann transport (9 atoms, 22 bands, 7,650 irreducible k-points): 5.0 min on 32 vCPUs (AMD EPYC).", "Together these used 7.9 vCPU-hours."]}}